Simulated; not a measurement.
{"formula": "Sr4TiRuO8", "space_group": "Cmmm", "property": "a calculation that gave no result", "of": {"calculation": "magnetocrystalline anisotropy", "settings": {"functional": "r2SCAN", "self-consistent": false}}, "method": {"name": "magnetocrystalline anisotropy, for the crystal as relaxed in r²SCAN", "program": "dft"}, "notes": ["The remaining notes are on the crystal's structure and ground state.", "r²SCAN can choose the wrong magnetic order, or give one to a crystal that really has none."], "caution": "The crystal's structure or ground state is in some doubt; see the notes after the results.", "structure": {"cell": {"a": 5.558, "b": 12.453, "c": 5.553}, "sites": [["Sr", "4i", 0, 0.3568, 0], ["Sr", "4j", 0, 0.1423, 0.5], ["Ti", "2a", 0, 0, 0], ["Ru", "2c", 0.5, 0, 0.5], ["O", "4i", 0, 0.1596, 0], ["O", "4j", 0, 0.3414, 0.5], ["O", "8o", 0.2461, 0, 0.2472]], "relaxed_in": "r²SCAN", "starting_structure": "a calculated one, made by putting other elements into a structure from the Materials Project or the Crystallography Open Database and relaxing it with the learned potential PET-OMat"}, "ground_state": {"method": "r²SCAN", "program": "dft", "energy_above_hull_meV_per_atom": 0, "magnetic_order": "antiferromagnetic"}, "notes_on_the_results": {"notes": ["The anisotropy is not settled, since the spins' response to spin–orbit coupling could not be solved in second variation. Self-consistent runs, which don't need that response, weren't made.", "The remaining notes are on the crystal's structure and ground state.", "Without a U, the gap in r²SCAN of a compound with moments on an open d shell can be several times too narrow.", "The ground state leaves out spin–orbit coupling, which is strong on Ru, and can change or remove the moments, and with them the order and any gap."]}, "run_times": {"this_calculation": ["r²SCAN single point with force-theorem magnetic anisotropy, stopped by an error (28 atoms, 75 k-points, spin-polarised): 1.7 min on 16 vCPUs (AMD EPYC).", "r²SCAN single point (28 atoms, 75 k-points, spin-polarised): 29 s on 16 vCPUs (AMD EPYC).", "pymatgen, Ewald sums of magnetic dipoles: 1 s on 4 vCPUs (AMD EPYC).", "Together these used 35 vCPU-minutes."]}}